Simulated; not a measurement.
{"formula": "Sr3CaRh", "space_group": "Ima2", "property": "electric field gradients and quadrupole couplings", "method": {"name": "r²SCAN", "program": "dft", "known_error": "In our tests on 74 crystals, 83 quadrupole couplings of various elements lay typically 10% from the measured ones, and within 25% four times in five, though small ones can be far off."}, "notes": ["The gradients are for atoms at rest. Vzz is the tensor's principal value of largest size. A coupling is the size of eQVzz/h, for the isotope's tabulated quadrupole moment Q (Stone, IAEA, INDC(NDS)-0833, 2021). A site's number counts its element's sites in the structure's order."], "caution": "Some of these results are doubtful; see the notes after them.", "values": {"sites": {"Sr1": {"Vzz_1e21_V_per_m2": -3.57, "asymmetry": 0.06, "isotope": "87Sr", "quadrupole_coupling_size_MHz": 26.3, "highest_NQR_line_MHz": 4.39}, "Sr2": {"Vzz_1e21_V_per_m2": -3.01, "asymmetry": 0.31, "isotope": "87Sr", "quadrupole_coupling_size_MHz": 22.2, "highest_NQR_line_MHz": 3.67}, "Ca": {"Vzz_1e21_V_per_m2": -2.04, "asymmetry": 0.42, "Vzz_axis": "at 32° to its shortest bond (to Rh)", "isotope": "43Ca", "quadrupole_coupling_size_MHz": 2.01, "highest_NQR_line_MHz": 0.424}, "Rh": {"Vzz_1e21_V_per_m2": -5.42, "asymmetry": 0.14}}}, "structure": {"cell": {"a": 9.663, "b": 8.873, "c": 9.355}, "sites": [["Sr", "4b", 0.25, 0.0584, 0], ["Sr", "8c", 0.0484, 0.6979, 0.1983], ["Ca", "4b", 0.25, 0.061, 0.4059], ["Rh", "4b", 0.25, 0.1355, 0.6963]], "relaxed_in": "r²SCAN", "starting_structure": "a calculated one from the Alexandria database"}, "ground_state": {"method": "r²SCAN", "program": "dft", "energy_above_hull_meV_per_atom": 31, "magnetic_order": "none"}, "notes_on_the_results": {"notes": ["At Sr1, Sr2 and Rh, a coarser mesh of k-points may change the gradient by up to a quarter, or by 0.04 × 10²¹ V/m² where it is small.", "The remaining notes are on the crystal's structure and ground state.", "The crystal's relaxation began in space group C2 with 10 atoms in the primitive cell, and ended within 0.03 Å of the higher symmetry of space group Ima2."]}, "run_times": {"this_property": ["r²SCAN single point with electric field gradients, 2 runs (10 atoms): 37 s (500 k-points) and 87 s (10×10×10 k-mesh) on 16 vCPUs (Intel Xeon)."]}}